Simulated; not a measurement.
{"formula": "Ag2SnF6", "space_group": "P4_2/mnm", "property": "Mössbauer parameters", "of": {"nucleus": "119Sn"}, "method": {"name": "r²SCAN", "program": "dft", "known_error": "In our tests its isomer shifts missed 27 measured ones by 0.12 mm/s on average, and its splittings were typically a quarter off, and too large for tin(II)."}, "notes": ["The parameters are for atoms at rest. Velocities are for the γ ray of 23.87 keV. The splitting has the sign of eQVzz, for the excited level's tabulated quadrupole moment Q of −132 mb (Stone, IAEA, INDC(NDS)-0833, 2021).", "The isomer shift is against CaSnO₃ or SnO₂, from the density at the nucleus by a straight line that is fitted to the measured shifts of 27 sites. How well it ranks similar crystals hasn't been tested.", "Spin–orbit coupling is left out, which can move the gradients at and beside Sn. In our tests it moved some heavy elements' by next to nothing, and Bi's in Bi₂Se₃ by over half.", "The remaining notes are on the crystal's structure and ground state.", "r²SCAN puts Cu's and Ag's filled d levels too high, so such a compound's gap is typically 1 to 2 eV too narrow, and can close."], "values": {"sites": {"Sn": {"isomer_shift_mm_per_s": -0.22, "quadrupole_splitting_mm_per_s": -0.19, "Vzz_1e21_V_per_m2": 2.32, "asymmetry": 0.24, "Vzz_axis": "at right angles to c"}}}, "structure": {"cell": {"a": 5.289, "c": 10.532}, "sites": [["Ag", "4e", 0, 0, 0.3382], ["Sn", "2a", 0, 0, 0], ["F", "4f", 0.2639, 0.2639, 0], ["F", "8j", 0.3186, 0.3186, 0.3628]], "relaxed_in": "r²SCAN", "starting_structure": "a calculated one from the Alexandria database"}, "ground_state": {"method": "r²SCAN", "program": "dft", "energy_above_hull_meV_per_atom": 9, "magnetic_order": "none"}, "notes_on_the_results": {"notes": ["By Löwdin's projections, Sn's valence shell holds 0.73 s and 1.20 p electrons, of which the p orbital along the axis of Vzz holds 0.39 electrons, and the two across it 0.40 each on average. These counts move charge from anions to cations, so they compare only between sites with like neighbours, and to about 0.03 electron. In our tests an imbalance of under 0.2 electron followed the gradient poorly. In a few test crystals an s electron was worth about +3.6 mm/s of shift, and a p electron −0.4.", "The remaining notes are on the crystal's structure and ground state.", "The crystal lies 9 meV per atom above another structure of this formula, one from our own calculations in space group C2/m."]}, "run_times": {"this_property": ["r²SCAN single point with electric field gradients (18 atoms, 128 k-points): 16 s on 4 vCPUs (AMD EPYC).", "r²SCAN single point (18 atoms, 128 k-points): 21 s on 4 vCPUs (AMD EPYC).", "Together these used 2.5 vCPU-minutes."]}}